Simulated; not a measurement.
{"formula": "Ga4TiO8", "space_group": "C2/m", "property": "Seebeck coefficient against doping and temperature", "of": {"carriers": "holes"}, "method": {"name": "Boltzmann equation at a constant relaxation time, on HSE06's bands with spin–orbit coupling, as our own script fitted them to its levels and r²SCAN's", "program": "The DFT code and BoltzTraP2 26.3.1"}, "notes": ["BoltzTraP2 interpolated the bands from 219 k-points that symmetry leaves distinct, and misses further points near the edges by about 1 meV.", "Each mass is that of one parabolic band with as many holes and the same conductivity or Seebeck coefficient.", "The values without an axis are for grains of all orientations side by side. In so low a symmetry the axes are the conductivity's principal ones, which are found anew at each doping and temperature.", "While one sign of carrier conducts, the coefficient depends on how the relaxation time changes with energy, and not on its length. The second set of values has scattering in proportion to the density of states, which in doped crystals missed measurements by more, nearly always falling short, and sometimes had the wrong sign.", "Doping only moves the Fermi level in the static crystal's bands, which is crude at 10²¹ per cm³. Phonon drag and polarons are left out, and whether the crystal can be so doped or so heated isn't calculated.", "The remaining notes are on the crystal's structure and ground state.", "The gap in r²SCAN is typically 20 to 30% too narrow, by our tests."], "caution": "Some of these results are doubtful; see the notes after them.", "structure": {"cell": {"a": 12.234, "b": 3.023, "c": 9.495, "beta": 124.29}, "sites": [["Ga", "4i", 0.2402, 0, 0.6362], ["Ga", "4i", 0.4642, 0, 0.2877], ["Ti", "2a", 0, 0, 0], ["O", "4i", 0.1076, 0, 0.6891], ["O", "4i", 0.1657, 0, 0.2202], ["O", "4i", 0.3547, 0, 0.5406], ["O", "4i", 0.4428, 0, 0.0794]], "relaxed_in": "r²SCAN", "starting_structure": "a calculated one from the Materials Project"}, "values": {"net_doping_per_cm3": [1e+18, 1e+19, 1e+20, 1e+21], "seebeck_coefficient_microvolt_per_K": {"300 K": [709, 511, 315, 139], "600 K": [818, 620, 422, 235], "900 K": [872, 674, 476, 281]}, "seebeck_coefficient_with_scattering_by_density_of_states_microvolt_per_K": {"300 K": [650, 452, 258, 95], "600 K": [765, 567, 371, 191], "900 K": [830, 632, 434, 244]}, "seebeck_coefficient_by_axis_microvolt_per_K": {"best conducting": {"300 K": [695, 497, 301, 165], "600 K": [830, 632, 434, 240], "900 K": [874, 676, 478, 281]}, "second": {"300 K": [738, 540, 344, 120], "600 K": [810, 612, 415, 232], "900 K": [871, 673, 476, 283]}, "third": {"300 K": [673, 475, 279, 110], "600 K": [797, 599, 402, 223], "900 K": [860, 662, 465, 273]}}, "conductivity_over_relaxation_time_1e18_per_ohm_m_s": {"300 K": [0.0055, 0.055, 0.54, 4.5], "600 K": [0.0045, 0.045, 0.44, 4.2], "900 K": [0.0043, 0.043, 0.43, 4.2]}, "conductivity_over_relaxation_time_by_axis_1e18_per_ohm_m_s": {"best conducting": {"300 K": [0.0081, 0.08, 0.78, 6.1], "600 K": [0.0062, 0.062, 0.62, 6.1], "900 K": [0.0061, 0.061, 0.61, 6.1]}, "second": {"300 K": [0.0064, 0.063, 0.63, 6.1], "600 K": [0.0059, 0.059, 0.58, 5.4], "900 K": [0.0055, 0.055, 0.55, 5.4]}, "third": {"300 K": [0.0021, 0.021, 0.2, 1.4], "600 K": [0.0014, 0.014, 0.13, 1.2], "900 K": [0.0012, 0.012, 0.12, 1.2]}}, "fermi_level_below_the_valence_band_top_eV": {"300 K": [-0.15, -0.09, -0.03, 0.04], "600 K": [-0.37, -0.25, -0.13, 0.0], "900 K": [-0.6, -0.42, -0.24, -0.05]}, "conductivity_mass_in_electron_masses": {"300 K": [5.1, 5.1, 5.2, 6.2], "600 K": [6.3, 6.3, 6.4, 6.6], "900 K": [6.6, 6.6, 6.6, 6.7]}, "seebeck_mass_in_electron_masses": {"300 K": [5.3, 5.3, 5.3, 5.5], "600 K": [6.2, 6.2, 6.2, 6.5], "900 K": [6.2, 6.2, 6.3, 6.3]}, "highest_power_factor_over_relaxation_time_1e10_W_per_m_K2_s": {"300 K": 8.8, "600 K": 23, "900 K": 33}, "doping_at_that_power_factor_per_cm3": {"300 K": 8e+20, "600 K": 1e+21, "900 K": 1e+21}, "seebeck_coefficient_at_that_power_factor_microvolt_per_K": {"300 K": 154, "600 K": 235, "900 K": 281}, "gap_of_these_bands_eV": 4.26}, "ground_state": {"method": "r²SCAN", "program": "dft", "energy_above_hull_meV_per_atom": 5, "magnetic_order": "none"}, "notes_on_the_results": {"notes": ["The holes are so heavy that they may hop rather than move in bands, which the calculation assumes.", "The bands are r²SCAN's, corrected by a fit to HSE06's own levels at 43 k-points. Near the edges the fit misses a point that is left out of it by about 6 meV, on average.", "The bands have a gap of 4.26 eV, against a gap of 3.00 eV in r²SCAN with spin–orbit coupling.", "Within 0.3 eV of their top, the valence bands have maxima at Γ (one valley), at a point near k = (0.93, 0.13, 0.07) (2 valleys, 0.14 eV lower) and at a point near k = (0.01, 0.14, −0.01) (2 valleys, 0.14 eV lower). Here k is in the reciprocal axes of the conventional cell. Valleys with a barrier of under 15 meV between them count as one.", "The highest power factor is sought among the dopings of 10¹⁷ to 10²¹ per cm³ that give the coefficient the carriers' own sign, and leave the Fermi level within 0.5 eV of the gap. At 600 and 900 K it is still rising at one of those limits."], "on_the_method": {"known_error": "In our only tests with gaps over 1 eV in r²SCAN, on three oxides and TiCoSb, whose gaps reach 2.2 eV, it fell short of all 14 measured coefficients, typically by a third."}}, "run_times": {"this_property": ["r²SCAN+SOC single point with band energies, 5 runs (13 atoms, 81 k-points): from 11 s (bands at 19 k-points) to 24 s (bands at 79 k-points) on 16 vCPUs (AMD EPYC), summing to 87 s.", "Gaussian-process model of a hybrid's correction to the bands, 3 runs: 2 s each on 4 vCPUs (Intel Xeon), summing to 6 s.", "HSE06+SOC single point with band energies, 2 runs (13 atoms, 36 k-points, light settings): 84 s (bands at 12 k-points) and 1.7 min (bands at 18 k-points) on 16 vCPUs (AMD EPYC).", "BoltzTraP2, band interpolation and Boltzmann transport (13 atoms, 11 bands, 219 irreducible k-points): 6 s on 4 vCPUs (Intel Xeon).", "BoltzTraP2, band interpolation and search for valleys (13 atoms, 11 bands, 219 irreducible k-points): 6 s on 4 vCPUs (Intel Xeon).", "Together these used 74 vCPU-minutes."]}}